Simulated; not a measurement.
{"formula": "NdS2", "space_group": "P2_1/c", "property": "band gap", "method": {"name": "HSE06, without phonons or spin–orbit coupling", "program": "our DFT code", "known_error": "In our tests on six semiconductors with 4f electrons in the core, HSE06's gap was narrower than the measured one, mostly an edge of absorption, by 0.35 eV on average and by up to 0.6."}, "notes": ["Real 4f levels can lie within the gap, and absorb light below it.", "Coordinates of k are in the reciprocal axes of the conventional cell.", "The remaining notes are on the crystal's structure and ground state.", "Nd is calculated as trivalent, with its 4f electrons held in the core, so their moment and levels are left out. Its PAW file is pslibrary's, regenerated with an added f projector that was set by agreement with VASP."], "values": {"band_gap_eV": 1.08, "gap_type": "indirect", "valence_top_at": "zone-boundary point k = (0.5, 0.5, −0.5)", "conduction_bottom_at": "Γ", "least_direct_gap_eV": 1.74, "least_direct_gap_at": "Γ"}, "structure": {"cell": {"a": 8.13, "b": 4.052, "c": 8.074, "beta": 90.05}, "sites": [["Nd", "4e", 0.2244, 0.2099, 0.3704], ["S", "4e", 0.1328, 0.7383, 0.1255], ["S", "4e", 0.4973, 0.6545, 0.3928]], "relaxed_in": "r²SCAN", "starting_structure": "a calculated one from the Materials Project"}, "ground_state": {"method": "r²SCAN", "program": "our DFT code", "energy_above_hull_meV_per_atom": 0, "band_gap_eV": 0.64, "magnetic_order_without_4f_moments": "none"}, "run_times": {"this_property": ["Our DFT code, HSE06 single point with band energies (12 atoms, 72 k-points, bands at 2 k-points): 3.0 min on 16 vCPUs (AMD EPYC)."]}}